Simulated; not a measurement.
{"formula": "Y5Sb4P", "space_group": "I4/mmm", "property": "optical response and colour of a metal", "method": {"name": "r²SCAN+rVV10", "program": "dft", "known_error": "In our tests on 21 metals, its reflectance near 633 nm missed the measured one by 4 percentage points in the median, but by 19 to 28 in copper, TiN and AuAl₂, and in an earlier test by 38 in VN."}, "notes": ["The spectrum is that of independent particles, without local fields or spin–orbit coupling. The free electrons' damping isn't calculated, but taken as 0.1 eV. The transitions between bands are smeared by 0.1 eV, and their lifetimes, which would smooth peaks and dips, are left out.", "A reflectance is a flat surface's at normal incidence, and the colour is that of its mirror reflection in daylight. They and ε are means over polarisations. The film is free-standing and has that mean ε, and the sunlight is AM1.5G. The sphere is far smaller than the wavelength, and a value for a range is a mean over photon energy.", "The lowest plasmon is taken as the first energy at which ε₁ rises through zero with an ε₂ under 2, or under 5 if that zero is sharp. The strongest peak of energy loss can lie far higher. Over 8 eV ε₁ often grazes zero, so the plasmon can be many eV wide, and another zero could have counted. Its energy hasn't been tested against measurement."], "structure": {"cell": {"a": 4.31, "c": 30.385}, "sites": [["Y", "2a", 0, 0, 0], ["Y", "4e", 0, 0, 0.2004], ["Y", "4e", 0, 0, 0.407], ["Sb", "4e", 0, 0, 0.0991], ["Sb", "4e", 0, 0, 0.3025], ["P", "2b", 0, 0, 0.5]], "relaxed_in": "r²SCAN+rVV10", "starting_structure": "a calculated one from the Alexandria database"}, "values": {"unscreened_plasma_energy_of_free_electrons_eV": 1.9, "polarisation_of_plasmon_and_onset": "none, as they are those of the mean ε", "lowest_plasmon_eV": 15.22, "interband_onset_eV": null, "reflectance_percent": {"450 nm": 37, "550 nm": 38, "633 nm": 38, "650 nm": 38}, "permittivity_at_633_nm": {"ε1": 8.1, "ε2": 11}, "interband_ε2": {"0.5 eV": 5.4, "0.75 eV": 2.3, "1 eV": 8.0, "1.25 eV": 14, "1.5 eV": 13, "2 eV": 11, "3 eV": 10, "5 eV": 11}, "colour_CIELAB": {"L*": 68, "a*": -1, "b*": 0, "C*": 1}, "sunlight_absorbed_by_an_opaque_piece_percent": 61, "daylight_through_a_10_nm_film_percent": 37, "width_of_hyperbolic_range_eV": 0.0, "absorption_of_a_small_sphere_in_water_um2_per_um3": {"400 to 700 nm": 12, "700 to 1350 nm": 4.7}, "mean_interband_ε2_from_800_to_2500_nm": 8.5}, "ground_state": {"method": "r²SCAN+rVV10", "program": "dft", "energy_above_hull_meV_per_atom": 45, "magnetic_order": "none"}, "notes_on_the_results": {"notes": ["The free electrons' plasma energy is 1.90 eV (1.9 across c and 2.0 along c). The mean ε₁ first rises through zero at 0.58 eV, but with an ε₂ of 5.4 that is too damped to count as a plasmon. The lowest zero that is sharp, or has little loss, is the plasmon at 15.22 eV.", "Up to 8 eV, the mean ε₂ of the transitions between bands has local peaks of 14 at 1.3 eV and 7.9 at 7.1 eV. It is already over 1 at 0.3 eV, the lowest energy that is looked at, so no onset is given. A clear window, in which it stays under 1 just above the plasmon, is looked for only where the plasmon lies under 5 eV.", "Between 0.5 and 5 eV, a small sphere of it in water absorbs with its most prominent peak at 0.55 eV, where its cross-section for each volume is 8.3 μm² per μm³ and ε is −2.8 + 6.9i for the polarisation that absorbs most. By 5 eV that cross-section has risen further, to 43. The sphere's plasmon needs ε₁ near −3.5 and a small ε₂.", "From 5.03 eV to 5.08 eV, ε₁ is negative for one polarisation and positive for another. But to count as hyperbolic it has to be larger in size than ε₂ in both, and no such range is 0.05 eV wide. Within that stretch it comes nearest at 5.05 eV, where ε is 0.32 + 11i across c and −0.39 + 11i along c."]}, "run_times": {"this_property": ["r²SCAN+rVV10 single point with independent-particle optics (10 atoms, 200 k-points, 163 bands, k·p interpolation between the k-points): 84 s on 4 vCPUs (AMD EPYC)."]}}